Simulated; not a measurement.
{"formula": "Ag2PtF6", "space_group": "R-3", "property": "spin–orbit splittings at the band edges", "method": {"name": "r²SCAN with spin–orbit coupling", "program": "dft", "known_error": "In our tests on 11 semiconductors with no atom heavier than tellurium, r²SCAN's split-off energies were typically 5% under the measured ones (in Carrier and Wei, arXiv:cond-mat/0403409), while its gaps are usually too narrow, and its spin splittings have had only one test against measurement (Sakano et al., arXiv:1205.3005)."}, "notes": ["The bands, and so the gap, were made self-consistent with spin–orbit coupling, with no atom moved.", "The crystal has an inversion, which with time reversal keeps every level twofold, so no band's spins are split.", "Coordinates of k are in the reciprocal axes of the conventional cell.", "The remaining notes are on the crystal's structure and ground state.", "r²SCAN+rVV10 puts Cu's and Ag's filled d levels too high, so such a compound's gap is typically 1 to 2 eV too narrow, and can close."], "caution": "The crystal's structure or ground state is in some doubt; see the notes after the results.", "values": {"r²SCAN_gap_without_the_coupling_eV": 2.58, "r²SCAN_gap_with_the_coupling_eV": 2.57, "valence_top_at": "near k = (0.03, 0.51, 0.16)", "conduction_bottom_at": "zone-boundary point k = (0, 0.5, 1)", "valence_spin_splitting_meV": 0, "valence_spin_splitting_coefficient_α_eV_Å": 0, "conduction_spin_splitting_meV": 0, "conduction_spin_splitting_coefficient_α_eV_Å": 0}, "structure": {"cell": {"a": 6.052, "c": 11.534}, "sites": [["Ag", "6c", 0, 0, 0.2899], ["Pt", "3a", 0, 0, 0], ["F", "18f", 0.0412, 0.2926, 0.0879]], "relaxed_in": "r²SCAN+rVV10", "starting_structure": "a calculated one, made by putting other elements into a structure from the Materials Project or the Crystallography Open Database and relaxing it with the learned potential PET-OMat"}, "ground_state": {"method": "r²SCAN+rVV10", "program": "dft", "energy_above_hull_meV_per_atom": 0, "magnetic_order": "none"}, "notes_on_the_results": {"notes": ["Without the coupling, neither edge is a threefold level that lies clear of the other bands, so no split-off energy is given.", "The remaining notes are on the crystal's structure and ground state.", "The crystal's relaxation moved far from the starting structure."]}, "run_times": {"this_property": ["r²SCAN single point, 2 runs (9 atoms): 6 s (80 k-points) and 10 s (7×7×7 k-mesh) on 4 vCPUs (AMD EPYC).", "r²SCAN single point with band energies, 2 runs (9 atoms, 80 k-points): 7 s (bands at 22 k-points) and 13 s (bands at 92 k-points) on 4 vCPUs (AMD EPYC).", "r²SCAN+SOC single point with band energies (9 atoms, 80 k-points, with a search for the band edges over many further k-points): 9 s on 16 vCPUs (AMD EPYC).", "Together these used 4.8 vCPU-minutes."]}}